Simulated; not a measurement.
{"formula": "LaMgIrGe2", "space_group": "I-4m2", "property": "band gap", "method": {"name": "HSE06, without phonons or spin–orbit coupling", "program": "dft", "known_error": "In our tests HSE06 closed several narrow gaps, of up to 0.3 eV, and an optical one of 0.75 eV. A zero can also be false where the real crystal has a lower symmetry."}, "values": {"band_gap_eV": 0.0, "band_gap_with_spin_orbit_eV": null}, "structure": {"cell": {"a": 4.202, "c": 11.14}, "sites": [["La", "2a", 0, 0, 0], ["Mg", "2c", 0, 0.5, 0.25], ["Ir", "2d", 0, 0.5, 0.75], ["Ge", "4e", 0, 0, 0.3843]], "relaxed_in": "r²SCAN", "starting_structure": "a calculated one from the Alexandria database"}, "ground_state": {"method": "r²SCAN", "program": "dft", "energy_above_hull_meV_per_atom": 50, "band_gap_eV": 0.0, "band_gap_with_spin_orbit_eV": 0.0, "magnetic_order": "none"}, "notes_on_the_results": {"notes": ["HSE06 with spin–orbit coupling wasn't run, since so plain a metal would have no gap with it either."]}, "run_times": {"this_property": ["HSE06 single point with band energies (5 atoms, 147 k-points, bands at 6 k-points): 19 s on 16 vCPUs (AMD EPYC)."]}}